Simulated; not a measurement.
{"formula": "SrC2", "space_group": "I4/mmm", "property": "relaxed structure and ground state", "method": {"name": "OFR2", "program": "VASP 6.6.1", "in_general": "The crystal is relaxed with density functional theory in VASP, a plane-wave PAW code, using OFR2, a meta-GGA functional that takes the density's Laplacian in place of the orbitals' kinetic energy, with spin. DFT starts from a learned potential's guess (PET-MAD or PET-OMat) where that lies near the starting structure, and from the starting structure too where the guess goes far. A few collinear magnetic orders are tried wherever a moment survives, and the relaxation keeps the starting symmetry unless such an order lowers it. All this is at 0 K, for perfectly ordered crystals, without zero-point energy, spin–orbit coupling, a Hubbard U or long-range dispersion forces. VASP gives the energies, forces and stresses, and our own optimiser moves the atoms and the cell, with the stress corrected for the finite cutoff. In our tests 14 of 17 magnets with up to four atoms gave a result, for 4 to 38 core-hours each, and most larger ones hadn't after three hours on 16 CPUs. Its stress missed its energy's slope by enough to move the volumes of elemental H, Mn and Fe by 4 to 5%, and its forces on Zr were noisy by up to 0.08 eV/Å. Two elements that it doesn't take here converged in it to energies that seem too low by over 0.1 eV per atom, and a compound could do the same.", "caveats": ["In our tests this functional took one or more elements, which it isn't run on, to energies that seem too low by over 0.1 eV per atom. A compound could do the same."]}, "structure": {"cell": {"a": 4.058, "c": 6.756}, "sites": [["Sr", "2a", 0, 0, 0], ["C", "4e", 0, 0, 0.4063]], "relaxed_in": "OFR2", "starting_structure": "a calculated one from the Materials Project", "before_relaxation": {"space_group": "I4/mmm", "cell": {"a": 4.098, "c": 6.813}, "sites": [["Sr", "2a", 0, 0, 0], ["C", "4e", 0, 0, 0.4079]]}}, "values": {"volume_Å3_per_atom": 18.54, "density_g_per_cm3": 3.33, "formation_energy_eV_per_atom": -0.085, "band_gap_eV": 1.62, "least_direct_gap_eV": 2.43, "magnetic_order": "none"}, "notes_on_the_results": {"notes": ["Relaxed SrC₂: space group I4/mmm, 3 atoms in the primitive cell, 18.54 Å³ per atom, 3.33 g/cm³", "Neighbours: Sr has 10 C (2 at 2.74 and 8 at 2.94 Å). C has 1 C at 1.27 Å and 5 Sr (1 at 2.74 and 4 at 2.94 Å).", "Formation energy: −0.085 eV per atom, from fcc Sr (space group Fm-3m) and graphite (space group P6_3/mmc).", "Magnetism: no moments survive from a start with parallel spins.", "Band gap (OFR2): 1.62 eV, indirect, from a point near k = (0, 0, 0.8) to the zone-boundary point k = (0.5, 0.5, 0). The least direct gap is 2.43 eV, at the zone-boundary point k = (0.5, 0.5, 0). Here k is in the reciprocal axes of the conventional cell."]}, "run_times": {"this_calculation": ["VASP, OFR2 single point, 2 runs (3 atoms): 2.0 min (75 k-points, spin-polarised, light settings) and 2.6 min (432 k-points) on 4 vCPUs (AMD EPYC).", "The learned potential PET-OMat, finite-difference Hessian to precondition DFT's relaxation (3 atoms): 11 s on 4 vCPUs (AMD EPYC).", "VASP, OFR2 relaxation (3 atoms, 75 k-points, 4 steps): 3.2 min on 4 vCPUs (AMD EPYC).", "VASP, OFR2 single point with band energies (3 atoms, 200 k-points, bands at 116 k-points): 3.3 min on 4 vCPUs (AMD EPYC).", "Together these used 46 vCPU-minutes."]}}